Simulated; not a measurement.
{"formula": "Rb3AcU2O9", "space_group": "P-3m1", "property": "refractive index and optical absorption", "method": {"name": "r²SCAN with spin–orbit coupling, by independent particles, with the shift that would give HSE06's gap without the coupling, and without excitons, local fields or phonons", "program": "dft", "known_error": "In our tests it missed 15 measured gaps of compounds of Tl, Pb or Bi by 0.4 eV on average, mostly too low, and eight refractive indices were 4% too high."}, "notes": ["Each transition is smeared by 0.1 eV, which limits how well an onset is placed.", "The remaining notes are on the crystal's structure and ground state.", "Where empty 5f levels set the gap, that in r²SCAN can be far narrower than a hybrid functional's, and we haven't tested it against measurement.", "With spin–orbit coupling a gap in r²SCAN is usually too narrow, so it needn't be nearer the real one than the gap without."], "caution": "Some of these results are doubtful; see the notes after them.", "values": {"refractive_index_at_long_wavelengths": 1.97, "electronic_permittivity": 3.87, "refractive_index_at_589_nm": 2.02, "birefringence_at_long_wavelengths": 0.002, "birefringence_at_589_nm": 0.002, "abbe_number": 24, "onset_of_direct_absorption_at_1_per_μm_eV": 3.82, "onset_above_band_gap_eV": 0.73, "onset_of_direct_absorption_at_10_per_μm_eV": 4.57, "direct_absorption_at_589_nm_per_μm": 0, "efficiency_of_an_ideal_solar_cell_0.5_μm_thick_by_direct_absorption_percent": 0.8}, "structure": {"cell": {"a": 6.281, "c": 7.731}, "sites": [["Rb", "1a", 0, 0, 0], ["Rb", "2d", "1/3", "2/3", 0.3333], ["Ac", "1b", 0, 0, 0.5], ["U", "2d", "1/3", "2/3", 0.8435], ["O", "3e", 0.5, 0, 0], ["O", "6i", 0.1818, 0.8182, 0.6918]], "relaxed_in": "r²SCAN", "starting_structure": "a calculated one from the Alexandria database"}, "ground_state": {"method": "r²SCAN", "program": "dft", "energy_above_hull_meV_per_atom": 23, "magnetic_order": "none"}, "notes_on_the_results": {"notes": ["Every transition is moved up by 1.61 eV, which without the coupling would make the least direct gap 3.72 eV, as in HSE06. The coupling narrows r²SCAN's least direct gap by 0.61 eV, to 1.50 eV, which the shift makes 3.10 eV. It narrows r²SCAN's band gap by 0.61 eV, and the same change turns the 3.69 eV in HSE06 into 3.08 eV.", "Direct absorption that is under 1 per μm, but can still matter in a thick piece, begins at the least direct gap of 3.10 eV.", "Some polarisation reaches 1 per μm at 3.70 eV, and at 3.85 eV all of them do, a spread of 0.15 eV. By axis, it is first reached at 3.85 eV across c and 3.70 eV along c.", "Up to 10 eV, the mean ε₂, smoothed by 0.1 eV, has peaks of 2.7 at 5.2 eV, 3.2 at 6.0 eV, 3.7 at 7.3 eV and 3.1 at 9.2 eV.", "Sunlight (AM1.5G) offers 1.4 mA/cm² above the band gap of 3.08 eV, of which a film 500 nm thick on a mirror, with no reflection at its front, absorbs 0.3. With only the radiative loss of a perfect absorber with that gap, a film's efficiency would be 0.8%. That is as uncertain as the absorption near the edge.", "Without the coupling, by the same functional and shift, absorption would reach 1 per μm at 4.36 eV, which is 0.67 eV above its band gap of 3.69 eV; the spread between polarisations would be 0.10 eV; the index at 589 nm would be 2.03; the Abbe number would be 25.0; a film's efficiency would be 0.0%.", "With an empty 5f shell, the real absorption can begin far under HSE06's gap. UO₃'s begins about 1 eV under it (Wei et al., Chem. Sci. 16, 6744, 2025), and uranyl salts absorb from 2.5 eV (Skrodzki et al., Sci. Rep. 8, 11629, 2018), though our HSE06 gives UO₂F₂ a gap of 5.0 eV. The shift exceeds the unshifted direct gap with the coupling, so the strength of the absorption near the edge is uncertain. r²SCAN misplaces the f levels of uranium, so the transitions from or to them are unreliable."]}, "run_times": {"this_property": ["HSE06 single point with band energies (15 atoms, 36 k-points, bands at 3 k-points): 2.3 min on 16 vCPUs (Intel Xeon).", "r²SCAN+SOC single point with band energies (15 atoms, 36 k-points, with a search for the band edges over many further k-points): 2.3 min on 16 vCPUs (Intel Xeon).", "r²SCAN+SOC single point with independent-particle optics (15 atoms, 72 k-points, 4,608-point k-mesh for the optics, 178 empty bands): 62 min on 32 vCPUs (Intel Xeon).", "r²SCAN single point with independent-particle optics (15 atoms, 72 k-points, 4,608-point k-mesh for the optics, 89 empty bands): 5.1 min on 16 vCPUs (Intel Xeon).", "r²SCAN single point with independent-particle optics (15 atoms, 100 k-points, 89 empty bands, k·p interpolation between the k-points): 23 min on 4 vCPUs (Intel Xeon).", "Together these used 37 vCPU-hours."]}}